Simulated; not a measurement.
{"material": "Pm-3m NdZn(100) on Im-3m Nb(100)", "family": "joints between two conductors", "design": {"substrate": "Nb", "film": "NdZn", "fit": 1}, "method": "One abrupt interface between two stoichiometric slabs in vacuum, at 0 K, with the film strained to the substrate. Indices are on the axes of each space group's standard setting. Each crystal was relaxed beforehand in r²SCAN+rVV10 in VASP. The learned potential PET-MAD ranked its faces and endings, and with D3 chose the arrangement, and but for magnetic metals and some other magnets set the film's thinning and inner displacements and each slab's far face, which DFT holds as they are. r²SCAN+rVV10 in our DFT code (PAW, 480 eV, dipole correction) relaxed up to 6 Å on each side of the interface, and the same atoms of each slab alone, for up to three pairs of endings. The values are those of the pair with the highest work of separation less the cost of its two cuts, which is the potential's less what the bare slabs gain in DFT.", "check_against_measurements": {"summary": "The works were compared with published values for 30 pairs. The 6 pairs of solid elements, whose values rest on estimated surface energies, were 0.27 J/m² off (root mean square), but the 24 of a metal on a carbide, nitride or boride, mostly measured as liquid drops and then raised by 28% (the median by which the solid metals' calculated surface energies exceed their liquids' measured surface tensions), were 1.3 J/m² too high on average, and their differences hardly beat predicting none (1.15 against 1.26 J/m²). The work functions of 41 faces, nearly all of elements, were 0.31 eV off, and 0.11 eV too low on average. Works between other compounds, and the distance, are unchecked. About a fifth of the library was added after this comparison: most of its magnets, ordered alloys and semimetals, every crystal of over 24 atoms, and those with Pr, Nd or a noble gas.", "properties": {"work of separation": {"bar": "missed, with an error in a change of 1.18 J/m², against a bar of 0.45 and 1.44 for predicting no change", "least_change_taken_as_resolved": "1.45 J/m²"}, "contact potential": {"bar": "missed, with an error in a change of 0.41 eV, against a bar of 0.30 and 0.82 for predicting no change", "least_change_taken_as_resolved": "0.45 eV"}}}, "warnings": ["The 4f electrons of Nd are held in the core, as for a trivalent atom, by pslibrary's PAW files with an added f projector that was set by agreement with VASP.", "Nothing tests how far the two crystals would react in time, or whether this interface could be grown. Other faces, endings or oxygen contents can give very different values."], "caution": "Some of these results are doubtful; see the notes after them.", "substrate": {"formula": "Nb", "space_group": "Im-3m", "lattice_lengths_A": [3.294, 3.294, 3.294], "face": "(100)", "cells_in_the_ending": 1, "outer_planes_before_relaxing": "Nb, Nb at 1.6 Å", "bare_work_function_eV": 3.65}, "film": {"formula": "NdZn", "space_group": "Pm-3m", "lattice_lengths_A": [3.652, 3.652, 3.652], "face": "(100)", "cells_in_the_ending": 1, "outer_planes_before_relaxing": "Zn, Nd at 1.8 Å", "on_the_relaxed_bare_face": "each element's outermost atom lies at a depth of 0.0 Å for Zn and 1.1 Å for Nd", "note": "The lattice lengths are the unstrained crystal's, and the bare levels the strained film's.", "bare_work_function_eV": 4.05}, "fit": "4 cells of NdZn(100) on 5 of Nb(100), with [001] along [02-1], in 54.3 Å² and 67 atoms; the film is strained by +0.9% and +0.9% in the plane and −1.3% along its normal", "values": {"work_of_separation_J_per_m2": 3.32, "shortest_distance_across_A": 2.59, "contact_potential_eV": 0.4}, "standard_errors": {}, "definitions": {"work_of_separation_J_per_m2": "The energy to part the interface into two relaxed slabs, with the film still strained.", "shortest_distance_across_A": "The shortest distance between an atom of the substrate and one of the film.", "contact_potential_eV": "The film's work function less the substrate's, on the bare faces that join."}, "search": ["the learned potential PET-MAD, with D3's dispersion, relaxed 32 placings of 2 pairs of endings, and has a work of separation of 3.32 J/m² for this one", "NdZn ends, before relaxing and in one cell of its face, in Zn, Nd at 1.8 Å", "the potential has no spin, and was given La in place of Nd"], "other_endings": ["in the same DFT with NdZn ending in Nd, Zn at 1.8 Å, which ranks 0.82 J/m² behind: contact potential −0.56 eV and work of separation 2.51 J/m², with a bare work function of 3.08 eV for NdZn and Nd–Nb nearest across (its joined cell's furthest atom, of Nb, moved 0.52 Å)"], "bonding": "shortest distance across 2.59 Å (Zn–Nb, the film's atom first); contacts within 1.17 times their covalent radii and 0.7 Å of both atoms' shortest: Zn–Nb 33.2 per nm² at 2.59–3.18 Å", "structure": {"cell_A": [[3.294, 6.588, 0.0], [-6.588, 3.294, 0.0], [0.0, 0.0, 38.4]], "symbols": "Nb Nb Nb Nb Nb Nb Nb Nb Nb Nb Nb Nb Nb Nb Nb Nb Nb Nb Nb Nb Nb Nb Nb Nb Nb Nb Nb Nb Nb Nb Nb Nb Nb Nb Nb Nd Zn Nd Zn Nd Zn Nd Zn Nd Zn Nd Zn Nd Zn Nd Zn Nd Zn Nd Zn Nd Zn Nd Zn Nd Zn Nd Zn Nd Zn Nd Zn", "substrate_atoms": 35, "positions_from_the_learned_potential_A": [[-0.0, 3.29, 7.15], [-1.65, 4.94, 8.62], [-3.29, 3.29, 10.28], [-1.65, 4.94, 11.94], [-3.26, 3.24, 13.56], [-1.67, 4.95, 15.24], [-3.39, 3.12, 16.79], [-0.0, 6.58, 7.15], [-1.65, 8.23, 8.62], [-3.29, 6.59, 10.28], [-1.65, 8.24, 11.94], [-3.27, 6.61, 13.62], [-1.7, 8.2, 15.27], [-3.6, 6.24, 16.9], [-3.3, 3.29, 7.15], [-4.94, 4.94, 8.62], [-6.59, 3.29, 10.28], [-4.94, 4.94, 11.94], [-0.01, 0.01, 13.61], [-4.94, 4.95, 15.07], [-6.31, 3.76, 16.93], [-3.3, 6.58, 7.15], [1.65, 4.94, 8.62], [0.0, 3.29, 10.28], [1.65, 4.94, 11.94], [-0.04, 3.35, 13.56], [1.72, 4.99, 15.27], [0.04, 3.49, 16.81], [3.29, 6.58, 7.15], [-1.65, 1.64, 8.62], [0.0, 6.59, 10.28], [-1.65, 1.65, 11.94], [0.01, 6.59, 13.61], [-1.63, 1.66, 15.29], [0.06, 6.51, 16.86], [-1.38, 1.98, 31.25], [1.1, 2.81, 29.54], [-1.38, 1.99, 27.58], [1.1, 2.82, 25.72], [-1.37, 2.0, 23.92], [0.67, 2.58, 21.72], [-1.74, 1.73, 19.47], [1.08, 2.89, 19.12], [0.27, 5.28, 31.25], [2.74, 6.11, 29.54], [0.27, 5.29, 27.58], [2.74, 6.11, 25.72], [0.27, 5.29, 23.92], [2.77, 6.45, 21.92], [0.06, 5.44, 20.48], [2.13, 5.19, 18.23], [-4.67, 3.63, 31.25], [-2.2, 4.46, 29.54], [-4.67, 3.64, 27.58], [-2.2, 4.47, 25.72], [-4.67, 3.64, 23.92], [-2.19, 4.04, 21.92], [-4.54, 3.58, 19.94], [-1.86, 4.81, 18.31], [-3.02, 6.92, 31.25], [-0.55, 7.75, 29.54], [-3.02, 6.93, 27.58], [-0.55, 7.76, 25.72], [-3.02, 6.94, 23.92], [-0.39, 8.01, 22.09], [-3.04, 6.91, 20.7], [-1.8, 7.9, 18.1]], "relaxed_positions_A": [[-0.0, 3.29, 7.15], [-1.65, 4.94, 8.62], [-3.29, 3.29, 10.28], [-1.65, 4.94, 11.94], [-3.28, 3.27, 13.55], [-1.7, 4.96, 15.2], [-3.43, 3.17, 16.76], [-0.0, 6.58, 7.15], [-1.65, 8.23, 8.62], [-3.29, 6.59, 10.28], [-1.65, 8.24, 11.94], [-3.29, 6.61, 13.61], [-1.7, 8.23, 15.23], [-3.6, 6.35, 16.84], [-3.3, 3.29, 7.15], [-4.94, 4.94, 8.62], [-6.59, 3.29, 10.28], [-4.94, 4.94, 11.94], [-0.01, 0.01, 13.62], [-4.99, 4.98, 15.08], [-6.33, 3.79, 16.94], [-3.3, 6.58, 7.15], [1.65, 4.94, 8.62], [0.0, 3.29, 10.28], [1.65, 4.94, 11.94], [-0.05, 3.32, 13.55], [1.67, 5.01, 15.25], [-0.03, 3.58, 16.8], [3.29, 6.58, 7.15], [-1.65, 1.64, 8.62], [0.0, 6.59, 10.28], [-1.65, 1.65, 11.94], [0.0, 6.59, 13.61], [-1.66, 1.66, 15.27], [-0.03, 6.54, 16.85], [-1.36, 2.0, 31.18], [1.11, 2.83, 29.47], [-1.37, 2.01, 27.51], [1.11, 2.84, 25.66], [-1.36, 2.02, 23.86], [0.7, 2.6, 21.69], [-1.7, 1.77, 19.46], [1.15, 2.78, 18.97], [0.28, 5.3, 31.18], [2.76, 6.12, 29.47], [0.28, 5.3, 27.51], [2.76, 6.13, 25.66], [0.28, 5.31, 23.86], [2.75, 6.35, 21.96], [0.13, 5.3, 20.4], [2.07, 5.23, 18.17], [-4.66, 3.65, 31.18], [-2.19, 4.48, 29.47], [-4.66, 3.66, 27.51], [-2.19, 4.49, 25.66], [-4.66, 3.66, 23.86], [-2.17, 4.11, 21.89], [-4.58, 3.57, 20.09], [-1.96, 4.82, 18.34], [-3.01, 6.94, 31.18], [-0.54, 7.77, 29.47], [-3.01, 6.95, 27.51], [-0.54, 7.78, 25.66], [-3.01, 6.96, 23.86], [-0.41, 7.91, 22.06], [-3.03, 6.89, 20.54], [-1.84, 8.02, 18.07]], "largest_force_eV_per_A": 0.077}, "notes_on_the_results": {"warnings": ["The joined cell has rearranged, moving an atom of Zn in NdZn by 1.4 Å, and another search could end elsewhere."]}, "run_times": ["structure search with the learned potential PET-MAD and D3 (67 atoms): 111 s on 16 vCPUs (AMD EPYC).", "r²SCAN+rVV10 relaxation of a slab in our DFT code, 3 runs (35 to 67 atoms): 26 to 246 s each on 16 vCPUs (AMD EPYC, Intel Xeon).", "r²SCAN+rVV10 single point of a slab in our DFT code, 3 runs (35 to 67 atoms): 12 to 250 s each on 16 vCPUs (AMD EPYC, Intel Xeon).", "r²SCAN+rVV10 relaxation of a slab in our DFT code, 2 runs (32 atoms): 173 to 192 s each on 16 vCPUs (Intel Xeon).", "r²SCAN+rVV10 single point of a slab in our DFT code, 2 runs (32 atoms): 70 to 93 s each on 16 vCPUs (Intel Xeon)."]}